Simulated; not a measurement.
{"formula": "AgZnPO4", "space_group": "P2_1/c", "property": "point defect", "of": {"defect": "Ag vacancy"}, "method": {"name": "r²SCAN supercell at one k-point, searched from several starting structures in PBEsol, corrected for its size, and set against HSE06's band edges", "program": "VASP 6.6.1, with our DFT code for the band edges and the permittivity, and pydefect 0.10.1 for the correction"}, "notes": ["Charges from +1 to −1 were calculated, in a supercell of 112 atoms whose images lie 12.5 Å apart. There, at one mean-value k-point, away from Γ, VASP relaxed seven defect structures with PBEsol, and then, with r²SCAN, the best at each charge that the defect held. A relaxation stops, often at its first step in the second functional, once it is predicted to gain under 4 meV more in the first or 8 meV in the second, and that gain is counted. One that runs out of steps may have up to 50 meV left. The size correction (after Kumagai and Oba) uses a static permittivity of 5.9 to 7.4 by axis.", "The remaining notes are on the crystal's structure and ground state.", "r²SCAN puts Cu's and Ag's filled d levels too high, so such a compound's gap is typically 0.8 to 1.5 eV too narrow, and can close."], "caution": "Some of these results are doubtful; see the notes after them.", "structure": {"cell": {"a": 5.119, "b": 10.447, "c": 8.871, "beta": 124.08}, "sites": [["Ag", "4e", 0.1705, 0.1058, 0.4843], ["Zn", "4e", 0.3429, 0.6579, 0.5262], ["P", "4e", 0.3853, 0.1059, 0.2066], ["O", "4e", 0.0709, 0.1221, 0.1905], ["O", "4e", 0.3509, 0.671, 0.1155], ["O", "4e", 0.351, 0.1645, 0.0377], ["O", "4e", 0.4771, 0.5371, 0.7237]], "relaxed_in": "r²SCAN", "starting_structure": "a measured one from the Crystallography Open Database"}, "values": {"stable_charges": null, "transition_levels": null, "formation_energy_with_fermi_level_at_valence_band_top_eV": null, "formation_energy_with_fermi_level_in_mid_gap_eV": null}, "ground_state": {"method": "r²SCAN", "program": "our DFT code", "energy_above_hull_meV_per_atom": 0, "magnetic_order": "none"}, "notes_on_the_results": {"notes": ["The band edges are HSE06's, by our DFT code, 3.6 eV apart. Aligned by the mean electrostatic potential, HSE06's valence-band top lies 0.90 eV below r²SCAN's, and its conduction-band bottom 0.47 eV above r²SCAN's, whose gap is 2.22 eV with the supercell's settings. Unless it is said below, a deep level stays put while those edges move, so its depth changes by that edge's shift.", "The defect's levels aren't settled, since at a charge of +1 a run didn't finish or didn't settle.", "The study goes on without counting those runs of the defect, so none of the numbers below is settled. That leaves no calculated state at a charge of +1, though one there may be stable. It may lie far lower, so any formation energy below may be far too high, and any charge beyond those that were calculated is a guess. As the Fermi level rises through the gap, the defect's charge goes from 0 to −1. (0/−1) lies 1.40 eV above the valence-band top and 2.20 eV below the conduction-band bottom: its hole traps itself on a single Ag (one with 3 O neighbours). That comes from the closed shell's own orbital, counted from the band edge, which avoids the self-interaction that spreads such a carrier. This level moves with that edge, so HSE06's shift is no part of its depth.", "At a charge of −1, its 4 nearest O (at first 2.29 to 2.52 Å away) move about 0.05 Å outwards. At a charge of 0 the defect has the trapped hole. 74% of its orbital is on one Ag, with 6% on one O nearby. The Ag's 3 bonds to O, of 2.30 to 2.39 Å, change by between −0.17 and +0.05 Å. The Ag moves 0.23 Å relative to those neighbours.", "Formation energy, not settled: 0.46 eV with the Fermi level in mid-gap (0.86 eV at the valence-band top and −1.33 eV at the conduction-band bottom), under the conditions of growth that favour the defect most, with a chemical potential, counted from the element at 0 K, of −0.03 eV for Ag, in equilibrium with O₂ gas at 1000 K and 1 bar and solid Zn₂P₂O₇ from the Materials Project. Under the conditions that favour it least, it costs 0.03 eV more. Where the energy is below zero, the defect would form until it had moved the Fermi level.", "At a charge of 0 the defect can capture an electron from the conduction-band bottom, which frees 2.20 eV. Its luminescence isn't settled, since its levels aren't, so these numbers are only for information. The atoms then move, by 4.5 amu^½ Å in mass-weighted distance, and give 0.99 eV to phonons, so the emission peaks at 1.20 eV. Of that relaxation, 0.31 eV is the correction for the cell's size, mostly for the ions' polarisation beyond it. The motion and its forces are only those within the cell. By the forces that set off that motion, the phonons' mean energy is 66 meV, and so the Huang–Rhys factor is 15. That makes the band 0.60 eV wide at half its height in the cold, and 0.65 eV at 300 K. The two states' parabolas cross 0.36 eV up, which is the classical barrier to capture without light. Any error in HSE06's gap passes into these energies.", "At a charge of +1 at least one starting structure didn't settle, or rearranged the whole cell, and is left out.", "The remaining notes are on the crystal's structure and ground state.", "An estimate puts this formula's other structure higher. It rests on a stored DFT result in our DFT code's r²SCAN+rVV10, shifted by a fit to the scale of our DFT code's r²SCAN. Only the shift depends on a structure that a learned potential relaxed."], "on_the_method": {"known_error": "This sort of defect wasn't checked systematically, but donors' levels deeper than 0.1 eV were 0.4 eV from measured ones on average, and anion vacancies' 0.6 eV; formation energies were 0.5 eV off for Schottky and Frenkel pairs, nearly all in halides, and a like calculation of neutral oxygen vacancies was 0.8 eV off."}}, "run_times": {"this_property": ["Our DFT code, r²SCAN single point (28 atoms, 36 k-points): 16 s on 4 vCPUs (Intel Xeon Platinum 8488C).", "Our DFT code, HSE06 single point with band energies (28 atoms, 45 k-points, bands at 3 k-points): 7.2 min on 16 vCPUs (Intel Xeon).", "Our DFT code, r²SCAN single point with band energies (28 atoms, 72 k-points, bands at 4 k-points): 6 s on 16 vCPUs (AMD EPYC).", "Our DFT code, r²SCAN DFPT Γ-point phonons, permittivity and Born charges with their ground state (28 atoms, 54 k-points, further k-points of its own for the field's response): 3.5 min on 16 vCPUs (AMD EPYC).", "pydefect, finite-size charge corrections, 13 runs: 2 to 4 s each on 4 vCPUs, summing to 34 s.", "Its runs, timed or not, include those on the perfect crystal, and any on an element, but not those behind its hull of competing phases."]}}